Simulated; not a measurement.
{"formula": "NaAuO2", "space_group": "Cmcm", "property": "elastic stiffness", "method": {"name": "r²SCAN, from the stresses under strains of about 1% with the atoms relaxed, at 0 K", "program": "dft", "known_error": "In our tests of r²SCAN on semiconductors and insulators without moments, the bulk modulus was typically 6% from the measured one (167 crystals), and the shear modulus 4%, mostly too high (57)."}, "notes": ["The constants are the independent ones, in Voigt's notation, with x along a and y in the plane of a and b.", "The first three moduli are a polycrystal's, as Hill's means of Reuss's and Voigt's bounds, and they give the sound speeds and the Debye temperature. The hydrostatic bulk modulus is a single crystal's, in the limit of zero pressure. The minimum conductivity is Cahill's estimate of what vibrations alone would carry in the same solid fully disordered, at high temperature, and isn't the crystal's.", "An elastically stable crystal can still have unstable vibrations.", "The values leave out spin–orbit coupling.", "The remaining notes are on the crystal's structure and ground state.", "A real form can lie above another if it is made at high pressure or temperature. DFT can also misrank two forms, as r²SCAN puts rutile above anatase, and hcp Co above bcc.", "In our tests on compounds of Rh, Ir, Pd, Pt or Au with oxygen or a halogen, the gap in r²SCAN was typically 30 to 50% narrower than HSE06's, which may itself be too wide."], "caution": "Some of these results are doubtful; see the notes after them.", "values": {"bulk_modulus_GPa": 50.2, "shear_modulus_GPa": 17.7, "young_modulus_GPa": 47.5, "poisson_ratio": 0.34, "elastically_stable": true, "elastic_constants_GPa": {"C11": 38.3, "C12": 21.0, "C13": 10.6, "C22": 129, "C23": 51.9, "C33": 260, "C44": 16.2, "C55": 2.1, "C66": 8.8}, "density_g_per_cm3": 7.13, "hydrostatic_bulk_modulus_GPa": 34.4, "bulk_modulus_bounds_GPa": [34.4, 66.0], "shear_modulus_bounds_GPa": [7.1, 28.3], "universal_anisotropy_index": 16, "bulk_over_shear_modulus": 2.83, "young_moduli_along_x_y_z_GPa": [34.9, 109, 239], "linear_compressibilities_along_x_y_z_per_TPa": [23.9, 2.96, 2.28], "longitudinal_sound_speed_km_per_s": 3.22, "transverse_sound_speed_km_per_s": 1.58, "mean_sound_speed_km_per_s": 1.77, "debye_temperature_K": 215, "minimum_lattice_thermal_conductivity_W_per_m_K": 0.59}, "structure": {"cell": {"a": 3.549, "b": 11.238, "c": 5.885}, "sites": [["Na", "4c", 0, 0.2163, 0.25], ["Au", "4c", 0, 0.4967, 0.25], ["O", "8f", 0, 0.3786, 0.5069]], "relaxed_in": "r²SCAN", "starting_structure": "a calculated one from the Materials Project"}, "ground_state": {"method": "r²SCAN", "program": "dft", "energy_above_hull_meV_per_atom": 51, "magnetic_order": "none"}, "notes_on_the_results": {"notes": ["The crystal is so anisotropic that its polycrystal's moduli are only a rough guide.", "The remaining notes are on the crystal's structure and ground state.", "The crystal lies 51 meV per atom above another structure of this formula, one built by analogy with a form of NaAuSe₂, in space group P2_1/c."]}, "run_times": {"this_property": ["r²SCAN relaxation in a fixed cell for the elastic constants, 6 runs (8 atoms, 160 k-points): from 7 s (5 steps) to 8 s (4 steps) on 16 vCPUs (AMD EPYC), summing to 47 s.", "r²SCAN relaxation in a fixed cell for the elastic constants (8 atoms, 160 k-points, 1 step): 9 s on 4 vCPUs (AMD EPYC).", "Together these used 13 vCPU-minutes."]}}